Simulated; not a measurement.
{"formula": "La4Mn5Si4O22", "space_group": "C2/m", "property": "a calculation that gave no result", "of": {"calculation": "the electrons' response", "settings": {"functional": "hse06"}}, "method": {"name": "the electrons' response in HSE06, for the crystal as relaxed in r²SCAN+U (U = 1.7 eV on Mn)", "program": "dft"}, "notes": ["The remaining notes are on the crystal's structure and ground state.", "In our tests on oxides of divalent Mn or Ni, the gap in r²SCAN with a U was mostly too narrow, by up to 1.8 eV.", "r²SCAN+U can choose the wrong magnetic order, or give one to a crystal that really has none."], "structure": {"cell": {"a": 14.077, "b": 5.585, "c": 11.708, "beta": 114.3}, "sites": [["La", "4i", 0.2621, 0, 0.2392], ["La", "4i", 0.448, 0, 0.7521], ["Mn", "2a", 0, 0, 0], ["Mn", "4h", 0, 0.2478, 0.5], ["Mn", "4i", 0.2314, 0, 0.499], ["Si", "4i", 0.087, 0, 0.7626], ["Si", "4i", 0.3344, 0, 0.9502], ["O", "4i", 0.0027, 0, 0.82], ["O", "4i", 0.0824, 0, 0.4858], ["O", "4i", 0.2076, 0, 0.8651], ["O", "4i", 0.3637, 0, 0.0973], ["O", "4i", 0.4139, 0, 0.5121], ["O", "8j", 0.074, 0.2453, 0.6795], ["O", "8j", 0.1219, 0.2692, 0.0984], ["O", "8j", 0.2104, 0.2521, 0.3768]], "relaxed_in": "r²SCAN+U (U = 1.7 eV on Mn)", "starting_structure": "a calculated one from the Materials Project"}, "ground_state": {"method": "r²SCAN+U", "program": "dft", "energy_above_hull_meV_per_atom": 0, "magnetic_order": "antiferromagnetic"}, "notes_on_the_results": {"notes": ["It was stopped before it finished."]}, "run_times": {"this_calculation": ["HSE06 single point (70 atoms, 12 k-points, spin-polarised): 2.4 h on 16 vCPUs (AMD EPYC).", "HSE06 DFPT permittivity and Born charges with their ground state, with its SCF unconverged (70 atoms, 12 k-points, spin-polarised): 5.8 min on 32 vCPUs (AMD EPYC).", "HSE06 DFPT permittivity and Born charges with their ground state, unfinished (70 atoms, 12 k-points, spin-polarised): 14 h on 32 vCPUs (AMD EPYC).", "Together these used 490 vCPU-hours."]}}